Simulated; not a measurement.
{"material": "amorphous C₉₅Si₅ at 3.450 g/cm³", "nominal_atomic_percent": {"C": 95.0, "Si": 5.0}, "how_its_cells_were_made": "Learned potentials (NEPs) cooled 6 melts of about 100 atoms (starting temperature 6000 to 6200 K) at 13 to 210 K/ps, at the stated density. Of several coolings of each, the amorphous one of lowest energy was annealed by the learned potential PET-MAD. The amorphous ones were 6 from NEP89. VASP, in r²SCAN+rVV10 without spin, then relaxed each glass's atoms at 0 K. Springs hindered gas molecules from forming while it was hot. The density is an input. So fast a quench leaves far more dangling bonds than a real film has, and the composition may really crystallise or unmix.", "cell": "Number 4 of 6. One cell's values scatter about the glass's.", "atoms_in_the_cell": {"C": 95, "Si": 5}, "structure": {"method": "A learned potential's quench, last relaxed in r²SCAN+rVV10 by our DFT code.", "cubic_cell_side_angstrom": 8.512, "positions_angstrom": {"C": [[5.96, 5.08, 1.37], [2.44, 1.61, 0.14], [3.45, 3.5, 1.06], [3.74, 5.36, 6.81], [6.79, 6.62, 3.07], [4.23, 6.45, 5.94], [6.41, 3.38, 7.12], [3.75, 7.65, 8.01], [2.99, 6.9, 5.13], [2.0, 7.02, 1.57], [4.76, 5.34, 0.78], [1.9, 1.55, 7.22], [7.71, 3.74, 4.57], [6.65, 8.05, 5.25], [8.36, 0.88, 8.1], [5.55, 7.68, 2.87], [6.44, 5.12, 2.8], [6.71, 0.13, 1.04], [2.38, 7.51, 7.73], [1.97, 7.69, 6.09], [1.39, 2.55, 4.77], [5.82, 5.65, 5.14], [4.62, 2.76, 0.49], [4.52, 7.66, 6.75], [2.29, 1.36, 4.79], [7.75, 4.14, 3.07], [6.62, 2.1, 6.32], [0.6, 0.27, 0.78], [0.84, 8.15, 3.7], [4.21, 2.93, 5.26], [8.4, 2.4, 4.67], [4.99, 3.48, 7.67], [5.31, 1.95, 2.57], [2.43, 5.71, 4.36], [8.43, 6.19, 4.95], [2.38, 3.13, 0.1], [8.28, 0.4, 3.08], [2.18, 0.3, 3.75], [4.19, 8.37, 0.75], [7.98, 8.33, 1.74], [2.64, 0.72, 2.4], [6.64, 6.94, 7.42], [0.83, 2.49, 1.73], [2.22, 5.59, 1.06], [6.26, 5.56, 7.6], [0.4, 1.94, 7.25], [2.58, 2.86, 7.06], [0.72, 4.31, 6.7], [4.35, 0.47, 4.76], [7.74, 1.69, 3.4], [0.91, 4.87, 1.39], [8.24, 8.36, 7.14], [3.83, 1.9, 2.92], [6.01, 1.05, 7.24], [1.33, 7.57, 0.34], [3.23, 3.1, 2.42], [4.5, 1.36, 7.21], [5.65, 2.62, 1.45], [5.96, 8.01, 6.69], [1.6, 1.23, 1.36], [6.98, 2.53, 0.93], [0.19, 3.36, 7.86], [3.94, 1.32, 0.11], [8.04, 1.7, 5.94], [5.43, 4.82, 3.89], [8.27, 5.77, 0.92], [5.76, 0.24, 4.2], [8.04, 6.86, 2.11], [3.51, 4.98, 1.42], [8.03, 0.15, 5.77], [3.96, 0.41, 6.22], [6.67, 4.83, 6.35], [1.74, 3.51, 5.97], [3.71, 1.77, 4.43], [7.31, 3.56, 8.35], [0.91, 6.95, 2.8], [5.54, 8.23, 1.48], [7.94, 7.11, 7.56], [0.6, 7.65, 5.26], [1.0, 5.82, 3.76], [0.39, 6.51, 8.35], [6.22, 1.57, 3.63], [3.41, 7.95, 4.16], [0.63, 4.68, 2.88], [7.91, 2.64, 2.19], [3.24, 7.95, 1.86], [7.03, 5.01, 0.35], [1.04, 3.5, 0.62], [6.96, 6.65, 4.6], [4.83, 5.01, 7.83], [4.08, 7.31, 2.98], [4.07, 2.71, 6.74], [6.91, 1.12, 0.03], [8.11, 4.83, 5.74], [2.44, 0.63, 6.13]], "Si": [[3.86, 5.48, 3.17], [1.93, 5.58, 7.63], [1.66, 3.29, 3.16], [3.13, 4.39, 5.4], [5.93, 3.1, 4.75]]}}, "density": {"method": "It's an input.", "g_per_cm3": 3.45}, "pressure": {"method": "The static pressure at that density, in r²SCAN+rVV10 by our DFT code.", "known_error": "It was within 1.5 GPa of VASP's in 19 films. It depends on the quench, and isn't a prediction of a deposited film's stress.", "caution": "Some of these results are doubtful; see the notes after them.", "gpa": 18.9, "notes_on_the_results": {"caution": ["At this density the quenched network is strongly compressed, so the values below aren't those of a film that is free of stress."]}}, "thermal_conductivity": {"method": "Calculated by the harmonic theory of Allen and Feldman, in r²SCAN+rVV10 without spin, by our plane-wave PAW DFT code. That relaxed the cell's atoms again at its volume, to 0.003 eV/Å, and found its force constants by perturbation theory, at 500 eV and the k-point (¼, ¼, ¼). They were interpolated to 4×4×4 wavevectors. The long-ranged forces of the Born charges are left out in this cell, where the filled and empty levels at that k-point, which may be a defect's, lie within 0.5 eV, and the levels there are smeared by 0.05 eV. A mode's diffusivity sums its couplings to the others by the heat flux, and we gave that sum's delta function a Gaussian's standard deviation of 3.1 meV, which is four spacings of the lower half of the modes. The modes have Bose–Einstein statistics, and the structure is frozen at every temperature. Anharmonicity, the long free paths of sound waves, any electrons' heat and a film's interfaces are left out.", "known_error": "It failed its check, and can read far too low. For 17 films of silicon nitride, silicon and carbon at room temperature, it gave a median 0.7 of the measured value, and 0.4 to 1.0 for eight in ten. It told them apart no better than one constant does. Hydrogenated silicon came out at a third of the measured value, and a bulk diamond-like carbon at under a tenth. Three carbon films read 0.8 to 1.5 at room temperature, and 0.4 to 0.9 at 100 K.", "cautions": ["Some of these results are doubtful; see the notes after them."], "at_300_k_w_per_m_k": 2.3, "along_x_y_and_z_at_300_k_w_per_m_k": [2.53, 1.92, 2.46], "by_temperature_w_per_m_k": {"100 K": 0.478, "150 K": 0.946, "200 K": 1.44, "250 K": 1.9, "300 K": 2.3, "400 K": 2.93, "500 K": 3.35, "600 K": 3.64}, "notes_on_the_results": {"cautions": ["In this cell, halving or doubling the Gaussian changes the value at 300 K by 21%.", "In this cell, halving or doubling the Gaussian changes the value at 100 K by 58%."]}}, "run_times": ["r²SCAN+rVV10 relaxation, perturbation theory and Allen–Feldman sums in our DFT code (100 atoms): 289 s on 16 vCPUs (AMD EPYC)."]}